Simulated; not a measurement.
{"series": "The ions of MCp2Me2, in the gas", "what_changes": "the central atom, M", "about": "These values are gathered from the members' own records, and the series may have further members that aren't given here. A pair of members is compared in the methods that have both. The methods disagree on it if two put it in opposite orders, each by more than any stated margin, and it's otherwise too close to tell if one is within that margin. Signs are counted likewise. A percentage is null where the mean size is within the margin. Agreement between methods doesn't show that they're right.", "quantities": [{"quantity": "the vertical ionisation energy, in eV", "methods_and_checks": ["Single points in PySCF, in a triple-zeta basis with diffuse functions (quadruple zeta for CCSD(T)), on ωB97X-D3(BJ) structures, with a shared spin–orbit shift and, unless the value is vertical, zero-point energy. A member may never have been made. The check that follows covers only the members that are marked as within it. On 24 measured vertical ionisation energies of transition metals' compounds (d⁰ and d¹⁰ halides and oxides, metallocenes and two carbonyls), ωB97M-V is off by a mean of 0.22 eV (2.3%), which passes the limit of 5% that was set beforehand, as do its trends."], "members": [{"member": "TiCp2Me2", "ωB97M-V": 8.33, "PBE0-D3(BJ)": 8.07, "r²SCAN-D4": 7.94, "B2GP-PLYP-D3(BJ)": 8.24}, {"member": "ZrCp2Me2", "ωB97M-V": 8.58, "PBE0-D3(BJ)": 8.26, "r²SCAN-D4": 8.1, "B2GP-PLYP-D3(BJ)": 8.43}, {"member": "HfCp2Me2", "note": "In ωB97M-V, HfCp2Me2⁺ at the neutral's structure slid away from the electronic state that it started in.", "ωB97M-V": 8.58, "PBE0-D3(BJ)": 8.24, "r²SCAN-D4": 8.04, "B2GP-PLYP-D3(BJ)": 8.4}, {"member": "MoCp2Me2", "ωB97M-V": 6.07, "PBE0-D3(BJ)": 5.98, "r²SCAN-D4": 5.97, "B2GP-PLYP-D3(BJ)": 6.07}], "agreement": {"margin": 0.05, "all methods": {"on_each_member's_sign": {"agree": 4, "disagree": 0}, "on_each_pair's_order": {"agree": 5, "disagree": 0, "too_close_to_tell": 1}}, "PBE0-D3(BJ) against ωB97M-V": {"on_each_member's_sign": {"agree": 4, "disagree": 0}, "on_each_pair's_order": {"agree": 5, "disagree": 0, "too_close_to_tell": 1}, "mean_difference": -0.252, "mean_absolute_difference_as_percent_of_the_mean_size": 3.2, "mean_absolute_difference_in_changes_between_members_as_percent_of_their_mean_size": 10.4}, "r²SCAN-D4 against ωB97M-V": {"on_each_member's_sign": {"agree": 4, "disagree": 0}, "on_each_pair's_order": {"agree": 5, "disagree": 0, "too_close_to_tell": 1}, "mean_difference": -0.378, "mean_absolute_difference_as_percent_of_the_mean_size": 4.8, "mean_absolute_difference_in_changes_between_members_as_percent_of_their_mean_size": 18.1}, "B2GP-PLYP-D3(BJ) against ωB97M-V": {"on_each_member's_sign": {"agree": 4, "disagree": 0}, "on_each_pair's_order": {"agree": 5, "disagree": 0, "too_close_to_tell": 1}, "mean_difference": -0.105, "mean_absolute_difference_as_percent_of_the_mean_size": 1.3, "mean_absolute_difference_in_changes_between_members_as_percent_of_their_mean_size": 7.7}}}, {"quantity": "the adiabatic ionisation energy, in eV", "methods_and_checks": ["Single points in PySCF, in a triple-zeta basis with diffuse functions (quadruple zeta for CCSD(T)), on ωB97X-D3(BJ) structures, with a shared spin–orbit shift and, unless the value is vertical, zero-point energy. A member may never have been made. Each ion has the lowest form that any start reached. Other isomers weren't searched for, and may lie lower. The check that follows covers only the members that are marked as within it. On 23 measured adiabatic ionisation energies of transition metals' compounds (small oxides, carbonyls, Cp compounds and three monofluorides), ωB97M-V is off by a mean of 0.22 eV (2.9%), which passes the limit of 5% that was set beforehand, as do its trends."], "members": [{"member": "TiCp2Me2", "ωB97M-V": 7.61, "PBE0-D3(BJ)": 7.46, "r²SCAN-D4": 7.43, "B2GP-PLYP-D3(BJ)": 7.51}, {"member": "ZrCp2Me2", "ωB97M-V": 7.7, "PBE0-D3(BJ)": 7.56, "r²SCAN-D4": 7.52, "B2GP-PLYP-D3(BJ)": 7.63}, {"member": "HfCp2Me2", "ωB97M-V": 7.84, "PBE0-D3(BJ)": 7.69, "r²SCAN-D4": 7.66, "B2GP-PLYP-D3(BJ)": 7.78}, {"member": "MoCp2Me2", "ωB97M-V": 5.84, "PBE0-D3(BJ)": 5.78, "r²SCAN-D4": 5.73, "B2GP-PLYP-D3(BJ)": 5.86}], "agreement": {"margin": 0.05, "all methods": {"on_each_member's_sign": {"agree": 4, "disagree": 0}, "on_each_pair's_order": {"agree": 6, "disagree": 0}}, "PBE0-D3(BJ) against ωB97M-V": {"on_each_member's_sign": {"agree": 4, "disagree": 0}, "on_each_pair's_order": {"agree": 6, "disagree": 0}, "mean_difference": -0.125, "mean_absolute_difference_as_percent_of_the_mean_size": 1.7, "mean_absolute_difference_in_changes_between_members_as_percent_of_their_mean_size": 4.6}, "r²SCAN-D4 against ωB97M-V": {"on_each_member's_sign": {"agree": 4, "disagree": 0}, "on_each_pair's_order": {"agree": 6, "disagree": 0}, "mean_difference": -0.163, "mean_absolute_difference_as_percent_of_the_mean_size": 2.2, "mean_absolute_difference_in_changes_between_members_as_percent_of_their_mean_size": 3.4}, "B2GP-PLYP-D3(BJ) against ωB97M-V": {"on_each_member's_sign": {"agree": 4, "disagree": 0}, "on_each_pair's_order": {"agree": 6, "disagree": 0}, "mean_difference": -0.0525, "mean_absolute_difference_as_percent_of_the_mean_size": 0.9, "mean_absolute_difference_in_changes_between_members_as_percent_of_their_mean_size": 6.1}}}, {"quantity": "the adiabatic electron affinity, in eV", "methods_and_checks": ["Single points in PySCF, in a triple-zeta basis with diffuse functions (quadruple zeta for CCSD(T)), on ωB97X-D3(BJ) structures, with a shared spin–orbit shift and, unless the value is vertical, zero-point energy. A member may never have been made. Each ion has the lowest form that any start reached. Other isomers weren't searched for, and may lie lower. The check that follows covers only the members that are marked as within it. On 36 measured adiabatic electron affinities of transition metals' compounds (mostly oxides and carbonyls, with only two halides), ωB97M-V is off by a mean of 0.20 eV (9.8%), which passes the limit of 12% that was set beforehand, as do its trends."], "members": [{"member": "TiCp2Me2", "ωB97M-V": 0.87, "PBE0-D3(BJ)": 0.75, "r²SCAN-D4": 0.7, "B2GP-PLYP-D3(BJ)": 0.44}, {"member": "ZrCp2Me2", "ωB97M-V": 0.18, "PBE0-D3(BJ)": 0.21, "r²SCAN-D4": 0.26, "B2GP-PLYP-D3(BJ)": 0.13}, {"member": "HfCp2Me2", "note": "In ωB97M-V the anion lies above the neutral and a free electron, so it's at best metastable. HfCp2Me2⁻ holds its electron so weakly that more diffuse functions might bind it markedly more.", "ωB97M-V": -0.14, "PBE0-D3(BJ)": -0.06, "r²SCAN-D4": 0.0, "B2GP-PLYP-D3(BJ)": -0.13}, {"member": "MoCp2Me2", "ωB97M-V": 0.15, "PBE0-D3(BJ)": 0.11, "r²SCAN-D4": 0.24, "B2GP-PLYP-D3(BJ)": -0.08}], "agreement": {"margin": 0.05, "all methods": {"on_each_member's_sign": {"agree": 2, "disagree": 1, "too_close_to_tell": 1}, "on_each_pair's_order": {"agree": 4, "disagree": 0, "too_close_to_tell": 2}}, "PBE0-D3(BJ) against ωB97M-V": {"on_each_member's_sign": {"agree": 4, "disagree": 0}, "on_each_pair's_order": {"agree": 5, "disagree": 0, "too_close_to_tell": 1}, "mean_difference": -0.0125, "mean_absolute_difference_as_percent_of_the_mean_size": 20.1, "mean_absolute_difference_in_changes_between_members_as_percent_of_their_mean_size": 21.9}, "r²SCAN-D4 against ωB97M-V": {"on_each_member's_sign": {"agree": 3, "disagree": 0, "too_close_to_tell": 1}, "on_each_pair's_order": {"agree": 5, "disagree": 0, "too_close_to_tell": 1}, "mean_difference": 0.035, "mean_absolute_difference_as_percent_of_the_mean_size": 35.8, "mean_absolute_difference_in_changes_between_members_as_percent_of_their_mean_size": 30.7}, "B2GP-PLYP-D3(BJ) against ωB97M-V": {"on_each_member's_sign": {"agree": 3, "disagree": 1}, "on_each_pair's_order": {"agree": 4, "disagree": 0, "too_close_to_tell": 2}, "mean_difference": -0.175, "mean_absolute_difference_as_percent_of_the_mean_size": 53.7, "mean_absolute_difference_in_changes_between_members_as_percent_of_their_mean_size": 49.0}}}, {"quantity": "the peak of the total cross section for ionisation by electrons, in Å²", "methods_and_checks": ["The binary-encounter-Bethe (BEB) model, on PySCF's Hartree–Fock orbitals with its threshold moved to DFT's ionisation energy, or on G₀W₀'s levels from ωB97X-D3(BJ). Both have core potentials beyond Ne. On 1 measured peak cross section of a transition metal's compound, BEB on Hartree–Fock's levels is off by 0.30 Å² (2.0%), but that is too few to judge."], "members": [{"member": "TiCp2Me2", "BEB on Hartree–Fock's levels": 31.0, "BEB on G₀W₀'s levels": 35.9}, {"member": "ZrCp2Me2", "BEB on Hartree–Fock's levels": 32.1, "BEB on G₀W₀'s levels": 36.7}, {"member": "HfCp2Me2", "BEB on Hartree–Fock's levels": 31.6, "BEB on G₀W₀'s levels": 36.4}, {"member": "MoCp2Me2", "BEB on Hartree–Fock's levels": 34.1, "BEB on G₀W₀'s levels": 39.3}], "agreement": {"BEB on G₀W₀'s levels against BEB on Hartree–Fock's levels": {"on_each_member's_sign": {"agree": 4, "disagree": 0}, "on_each_pair's_order": {"agree": 6, "disagree": 0}, "mean_difference": 4.87, "mean_absolute_difference_as_percent_of_the_mean_size": 15.1, "mean_absolute_difference_in_changes_between_members_as_percent_of_their_mean_size": 19.4}}}, {"quantity": "the mean static electronic polarisability, in Å³", "methods_and_checks": ["ωB97M-V without its VV10 term, in PySCF, with all electrons in x2c-TZVPPall and diffuse functions. The polarisability is the electronic part alone, from the dipole in small static fields. The check that follows covers only the members that are marked as within it. On 16 measured polarisabilities (of hydrides, halides, three metallocenes and OsO4), ωB97M-V is off by a mean of 0.31 Å³ (3.6%), which passes the limit of 6% that was set beforehand, as do its trends."], "members": [{"member": "TiCp2Me2", "ωB97M-V": 24.5}, {"member": "ZrCp2Me2", "ωB97M-V": 25.0}, {"member": "HfCp2Me2", "ωB97M-V": 24.6}, {"member": "MoCp2Me2", "ωB97M-V": 24.6}]}]}